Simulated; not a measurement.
{"formula": "Ti2NbMo2", "space_group": "R-3m", "property": "electron–phonon coupling and superconductivity", "method": {"name": "An attempt at harmonic phonons and their coupling to the electrons by linear response in r²SCAN, without spin–orbit coupling, and then at the isotropic Eliashberg equations, with an assumed μ* of 0.13, the conventional value (arXiv:cond-mat/9604124), which we take at the phonons' root mean square energy", "program": "dft", "known_error": "In our tests on 39 superconductors it gave 0.3 to 5.5 times the measured transition temperature, and typically 1.3 times, on 20 its λ was typically 1.5 times the value inferred from experiment, and a few metals that hardly superconduct, or don't, got transitions of up to 12 K."}, "notes": ["The DFT code relaxed the crystal again in r²SCAN, where its volume is the same. Linear response gave its harmonic phonons and their coupling to the electrons, on a mesh that stands for a supercell 11 Å wide. The electrons' smearing of 0.4 eV, with which the phonons were calculated, can hide a weak charge-density wave. For the sums over the Fermi surface, the phonons and their coupling were interpolated onto a much denser mesh.", "Spin fluctuations are left out, and if they are strong here they would lower the transition, or remove it."], "caution": "Some of these results are doubtful; see the notes after them.", "structure": {"cell": {"a": 4.509, "c": 13.996}, "sites": [["Ti", "6c", 0, 0, 0.2096], ["Nb", "3a", 0, 0, 0], ["Mo", "6c", 0, 0, 0.407]], "relaxed_in": "r²SCAN", "starting_structure": "a calculated one from the Open Quantum Materials Database"}, "values": {"electron_phonon_coupling_lambda": null, "superconducting_temperature_K": null}, "ground_state": {"method": "r²SCAN", "program": "dft", "energy_above_hull_meV_per_atom": 0, "magnetic_order": "ferromagnetic", "kind_of_order_is_decided_in_this_method": false}, "notes_on_the_results": {"notes": ["No value is given. The ground state has moments, which a run in PBEsol didn't keep, and this calculation is of the crystal without them.", "The run's numbers follow all the same. They may be far off.", "Coupling: λ = 0.70, with 1.22 states per eV per atom at r²SCAN's Fermi level. The density of states is averaged over much less than 0.1 eV, and a mean over that range differs from it. The phonons that couple have a logarithmic mean of 19.3 meV and a root mean square of 21.6 meV, so λ⟨ω²⟩ = 328 meV². That product goes inversely as the mass of the atoms that move, so it weighs light atoms most, and compares the strength of scattering only between crystals of like masses. The highest phonon is 33.9 meV.", "Phonons under 21.2 meV give half of λ. By wavevector, the 45% of the zone that couples most strongly gives half. The three lowest of the 15 branches give 32%. By the atoms that move, Ti gives 0.25, Nb gives 0.16 and Mo gives 0.30.", "Transition: the isotropic Eliashberg equations give 5.6 K with an assumed repulsion of μ* = 0.13 at the phonons' root mean square energy, 7.6 K with 0.10 and 4.0 K with 0.16. McMillan's formula gives 6.0 K, and Allen and Dynes's 6.2 K.", "The anisotropic equations, which let the gap vary over the Fermi surface as it can in a clean crystal, and follow the density of states away from the Fermi level, give 6.3 K. At a quarter of that temperature, the middle 90% of the states at the Fermi level have gaps of 0.82 to 1.19 meV, a spread of 39% of their mean.", "The coupling makes the electrons 1 + λ = 1.70 times as heavy, and with that their heat capacity over the temperature is γ = 24.58 mJ/(mol K²) per formula unit. The bands alone give a plasma energy of E = 4.1 eV and a Fermi speed of v = 0.29 × 10⁶ m/s, in the mean over directions. Without defects, the London penetration depth is then ħc√(1 + λ)/E = 63 nm. Mitrović's fit gives a superconducting gap of Δ = 0.879 meV for the isotropic transition, and so a coherence length of ħv/(πΔ(1 + λ)) = 40.9 nm.", "With an eighth of the points on the mesh for the Fermi surface, λ comes out within 1%, and the transition within 0.1 K. The full mesh's density of states is within 3% of the converged one. The phonons' own mesh wasn't refined. At q = (0, 0, 1.5) and q = (0.5, 0, 0.5) in the reciprocal axes of the cell that is given, where a distortion would double the primitive cell, the phonons are merely interpolated, so an instability there could be missed.", "The remaining notes are on the crystal's structure and ground state.", "The magnetic order is undecided, since the lowest states are too close to rank with confidence. DFT often gives a metal weak moments that the real one lacks, so this one's may not be real."]}, "run_times": {"this_property": ["r²SCAN single point, 2 runs (5 atoms): 4 s (100 k-points) and 10 s (11×11×11 k-mesh) on 4 vCPUs (Intel Xeon).", "r²SCAN relaxation (5 atoms, 448 k-points, 4 steps): 10 s on 4 vCPUs (Intel Xeon).", "r²SCAN DFPT electron–phonon coupling with its ground state, Boltzmann resistivity and Eliashberg equations (5 atoms, 432 k-points, 16-point q-mesh, 8,192-point fine k- and q-mesh): 11 min on 16 vCPUs (AMD EPYC).", "Together these used 3.0 vCPU-hours."]}}